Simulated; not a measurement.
{"material": "amorphous SiO₂/largely crystalline HfO₂ with an oxide layer of 75% Al and 25% Li", "family": "dipole layers between amorphous silica and largely crystalline hafnia", "design": {"dopant": "Al", "codopant": "Li", "share": 25}, "added_cations_1e14_per_cm2": {"Al": 5.44, "Li": 1.81}, "method": "Learned potentials made this structure. NEP89 quenched the two films, and PET-MAD relaxed them, and then, with every mass set to 25 u, melted the middle of the stack at 5000 K, held it at 3200 K for 4.5 ps, cooled it to 1400 K in 9 ps and then to 100 K, and relaxed it. r²SCAN at 500 eV (PAW, Γ point, dipole correction) then relaxed it for up to 12 steps, towards 0.12 eV/Å. Atoms tagged 0 stayed where the potentials put them, and those tagged 2 moved as one body. The undoped stacks' and crystalline oxides' values were calculated beforehand in the DFT code, with the same PAW files. A threshold shift is the vacuum step of a blank, which is the same stack with a layer of HfO₂, less this stack's.", "check_against_measurements": "This method missed its check: for six elements, differences between mean shifts were 0.32 V off, where 0.25 was allowed and predicting no change gives 0.44. That supports a large change's direction, and not its size. The other quantities are unchecked. Measured with Al alone, in other stacks: +40 mV for each 10¹⁴/cm² (Suarez-Segovia et al., IEEE Electron Device Letters), and +0.12 V for 0.56 nm of its oxide (Zheng et al., IEEE Transactions on Electron Devices, 2022). No measured shift was compared for Li.", "limits": "There is no silicon channel, gate metal or fixed charge, and the layer was put at the interface by hand. The potentials have no explicit long-range electrostatics. PET-MAD's energies favour large dipoles more than r²SCAN's do, so it probably exaggerates differences between layers. The slab's free faces can set its gap. The melt's height is fixed by an assumed volume for each oxide, which the added thickness mostly repeats.", "note": "This is one small glass. Its step scatters from glass to glass by 0.6 to 1.2 V, depending on the layer, so only the mean of many is a prediction. A state's shares are as the DFT code divides it among the atoms, and another division would give other shares.", "zero_of_the_shifts": "The blank only adds HfO₂ to HfO₂, which should shift nothing, yet its vacuum step lies 0.26 ± 0.05 V from that of the stack with no layer, for an unknown cause. So the zero of these shifts is unsure by about that much, and those from the blank were mostly more negative than the measured ones.", "threshold_shift_of_all_cells_V": {"mean": -0.305, "standard_error": 0.081, "cells": 128, "mean_from_the_stack_with_no_layer": -0.041}, "r2SCAN": {"vacuum_step_hafnia_less_silica_eV": -0.945, "slab_gap_eV": 4.135, "highest_filled_state_shares": {"Si": 0.0, "O": 0.95, "Hf": 0.04, "Li": 0.0, "Al": 0.0}, "lowest_empty_state_shares": {"Si": 0.0, "O": 0.44, "Hf": 0.56, "Li": 0.0, "Al": 0.0}, "threshold_shift_V": -1.147, "largest_force_left_eV_per_angstrom": 0.108, "dopants": {"Al": {"effective_coordination_number": 3.76, "oxygen_bond_angstrom": 1.757, "share_of_its_oxygens_on_Si": 0.58, "share_of_its_oxygens_on_Hf": 0.37}, "Li": {"effective_coordination_number": 3.44, "oxygen_bond_angstrom": 2.033, "share_of_its_oxygens_on_Si": 0.75, "share_of_its_oxygens_on_Hf": 0.38}}, "Si_O_Si_bridges": 40, "oxygens_on_one_Si": 16, "O_O_bonds": 0}, "structure_from_the_learned_potentials": {"cell_angstrom": [10.5, 10.5, 28.0], "elements": "Si O Si Si Si O O O O Si O O Si O O O O O Si O O Si O O Si Si O Si O Si O O O O Si O O Si O Si O O O Si Si O Si Si Si O Si O O O Si O O O O O O O O Si O O O O O Si O O O Hf Hf Hf Hf Hf Hf O Hf O Hf O O O O O Hf Hf O O O O Hf O O O Hf O O O O O Hf O O O O Hf Hf Hf Hf O O O O O O O O Hf O Hf O O O Hf O O O O Hf O O O O Hf O Hf O O Hf O Li Al Al Al Al O O O Al O O O O O O Al O Li", "tags": "111101100011101111100011001001100010010001111001001111000110010000110111121221211111212122211222211112121211212212112211112112211122112222221222111111111111111111", "positions_angstrom": [[8.864, 8.444, 11.976], [9.438, 9.938, 11.923], [2.169, 7.698, 15.104], [2.114, 7.006, 9.389], [8.864, 7.868, 6.341], [0.508, 1.475, 11.629], [1.989, 7.462, 10.963], [5.533, 2.681, 6.678], [7.373, 4.471, 6.038], [2.384, 2.802, 8.894], [7.405, 2.639, 16.925], [9.457, 4.3, 10.239], [5.51, 4.097, 11.611], [10.433, 10.126, 8.569], [3.451, 9.3, 9.524], [8.906, 1.176, 9.861], [8.253, 8.197, 10.514], [3.172, 1.582, 9.602], [7.481, 7.53, 9.259], [9.747, 3.645, 5.389], [7.304, 3.575, 8.482], [9.928, 2.061, 5.769], [7.102, 4.121, 11.976], [9.267, 8.308, 16.218], [4.35, 5.27, 8.798], [6.373, 3.944, 7.188], [1.143, 5.699, 9.342], [0.784, 9.171, 7.557], [3.167, 4.187, 8.679], [1.69, 1.419, 12.78], [2.462, 1.718, 16.078], [6.188, 0.344, 5.659], [8.029, 0.079, 7.505], [1.421, 7.861, 8.242], [0.565, 4.601, 10.376], [2.064, 2.247, 7.43], [4.922, 0.519, 8.012], [4.742, 0.951, 12.0], [10.311, 8.581, 6.42], [8.949, 4.845, 6.171], [3.718, 6.763, 8.877], [2.068, 2.845, 13.407], [7.781, 8.307, 13.242], [8.468, 4.66, 9.013], [4.049, 0.266, 9.33], [1.906, 10.106, 6.873], [2.13, 1.106, 6.297], [9.493, 0.967, 11.438], [5.07, 1.144, 6.512], [5.334, 5.141, 7.529], [6.599, 1.927, 15.687], [2.552, 9.256, 15.3], [5.153, 0.126, 10.588], [7.603, 5.927, 9.441], [7.746, 10.481, 5.899], [3.649, 1.097, 5.713], [9.071, 6.394, 5.666], [5.117, 4.818, 10.194], [4.67, 4.66, 12.83], [9.815, 1.931, 7.398], [0.899, 1.515, 5.298], [3.69, 10.498, 17.922], [9.45, 4.824, 7.728], [9.256, 0.728, 8.337], [8.181, 7.773, 7.826], [7.981, 8.925, 5.459], [10.046, 7.392, 12.237], [5.573, 0.197, 13.147], [8.751, 1.072, 5.182], [1.073, 6.834, 12.189], [6.002, 8.075, 9.264], [1.197, 3.195, 9.894], [4.267, 8.336, 17.16], [7.1, 9.216, 22.389], [5.254, 9.959, 16.414], [8.85, 6.632, 21.29], [5.347, 1.38, 21.288], [2.363, 5.612, 17.232], [5.347, 6.629, 21.291], [1.682, 7.262, 13.613], [0.589, 3.738, 19.035], [5.339, 7.927, 19.394], [7.305, 8.3, 18.881], [4.04, 3.909, 15.486], [1.846, 0.011, 22.759], [2.412, 3.793, 18.276], [0.102, 5.223, 20.811], [4.305, 5.544, 17.742], [0.099, 9.218, 22.39], [1.847, 6.63, 21.295], [0.095, 10.472, 20.806], [1.682, 1.559, 19.127], [2.183, 6.909, 18.943], [3.596, 10.468, 20.804], [0.098, 3.966, 22.392], [7.099, 2.493, 21.0], [1.846, 2.817, 22.815], [6.565, 10.1, 17.947], [7.913, 7.268, 15.297], [1.059, 0.468, 13.894], [8.811, 6.927, 19.16], [8.849, 8.067, 22.817], [6.256, 5.757, 15.006], [5.347, 0.008, 22.76], [7.031, 1.483, 18.505], [0.099, 7.749, 21.0], [1.362, 4.378, 15.708], [8.965, 5.712, 15.663], [8.846, 0.009, 22.764], [3.467, 1.961, 17.908], [8.849, 1.381, 21.29], [3.598, 9.216, 22.388], [0.056, 0.306, 18.507], [1.848, 8.07, 22.818], [5.225, 1.925, 19.143], [9.141, 9.322, 18.588], [7.1, 10.466, 20.804], [3.597, 7.742, 21.002], [5.832, 8.534, 15.013], [1.272, 9.166, 18.573], [3.336, 6.6, 15.449], [5.122, 6.642, 16.436], [0.098, 2.5, 20.997], [9.913, 4.055, 15.975], [0.29, 5.411, 17.97], [7.099, 7.743, 21.001], [8.845, 5.258, 22.761], [3.398, 8.658, 18.946], [8.863, 1.394, 19.239], [6.931, 7.36, 17.13], [5.348, 2.816, 22.814], [3.594, 5.216, 20.808], [10.385, 7.692, 17.939], [1.186, 7.236, 16.34], [7.096, 5.217, 20.806], [3.597, 2.493, 21.0], [5.346, 5.258, 22.764], [3.597, 3.965, 22.391], [8.85, 2.817, 22.817], [1.845, 1.382, 21.286], [8.32, 1.772, 12.178], [5.348, 8.068, 22.815], [7.098, 3.964, 22.389], [1.848, 5.26, 22.771], [9.004, 10.211, 15.788], [5.994, 8.959, 13.282], [7.93, 3.122, 13.203], [4.841, 8.594, 10.422], [2.52, 3.219, 15.022], [7.14, 0.429, 15.467], [0.169, 0.228, 16.556], [9.197, 3.234, 14.377], [1.573, 0.231, 15.512], [5.277, 2.433, 11.521], [6.48, 2.936, 14.392], [3.143, 0.844, 12.214], [5.141, 1.55, 16.418], [0.899, 5.227, 11.849], [5.129, 8.172, 12.036], [5.299, 4.395, 14.412], [10.146, 2.859, 17.622], [7.222, 2.157, 10.602]]}, "structure_after_r2SCAN": {"cell_angstrom": [10.5, 10.5, 28.0], "elements": "Si O Si Si Si O O O O Si O O Si O O O O O Si O O Si O O Si Si O Si O Si O O O O Si O O Si O Si O O O Si Si O Si Si Si O Si O O O Si O O O O O O O O Si O O O O O Si O O O Hf Hf Hf Hf Hf Hf O Hf O Hf O O O O O Hf Hf O O O O Hf O O O Hf O O O O O Hf O O O O Hf Hf Hf Hf O O O O O O O O Hf O Hf O O O Hf O O O O Hf O O O O Hf O Hf O O Hf O Li Al Al Al Al O O O Al O O O O O O Al O Li", "tags": "111101100011101111100011001001100010010001111001001111000110010000110111121221211111212122211222211112121211212212112211112112211122112222221222111111111111111111", "positions_angstrom": [[8.838, 8.467, 11.9], [9.485, 9.927, 11.865], [2.185, 7.854, 14.986], [2.111, 6.997, 9.37], [8.864, 7.868, 6.341], [0.493, 1.489, 11.526], [1.977, 7.484, 10.925], [5.533, 2.681, 6.678], [7.373, 4.471, 6.038], [2.384, 2.802, 8.894], [7.315, 2.692, 16.816], [9.464, 4.298, 10.237], [5.508, 4.084, 11.56], [10.433, 10.126, 8.569], [3.43, 9.31, 9.482], [8.876, 1.184, 9.843], [8.18, 8.281, 10.456], [3.166, 1.582, 9.597], [7.449, 7.529, 9.231], [9.747, 3.645, 5.389], [7.304, 3.575, 8.482], [9.928, 2.061, 5.769], [7.115, 4.062, 11.84], [9.226, 8.397, 16.096], [4.35, 5.27, 8.798], [6.373, 3.944, 7.188], [1.132, 5.699, 9.324], [0.784, 9.171, 7.557], [3.167, 4.187, 8.679], [1.664, 1.452, 12.682], [2.394, 1.863, 15.928], [6.188, 0.344, 5.659], [8.029, 0.079, 7.505], [1.421, 7.861, 8.242], [0.567, 4.611, 10.375], [2.064, 2.247, 7.43], [4.922, 0.519, 8.012], [4.694, 0.949, 11.961], [10.311, 8.581, 6.42], [8.949, 4.845, 6.171], [3.718, 6.763, 8.877], [2.076, 2.892, 13.253], [7.741, 8.365, 13.145], [8.469, 4.66, 9.018], [4.042, 0.27, 9.32], [1.906, 10.106, 6.873], [2.13, 1.106, 6.297], [9.483, 0.962, 11.405], [5.07, 1.144, 6.512], [5.334, 5.141, 7.529], [6.553, 1.982, 15.563], [2.63, 9.415, 15.145], [5.145, 0.124, 10.566], [7.622, 5.938, 9.457], [7.746, 10.481, 5.899], [3.649, 1.097, 5.713], [9.071, 6.394, 5.666], [5.131, 4.816, 10.159], [4.7, 4.716, 12.76], [9.815, 1.931, 7.398], [0.899, 1.515, 5.298], [3.582, 10.638, 17.731], [9.45, 4.824, 7.728], [9.256, 0.728, 8.337], [8.181, 7.773, 7.826], [7.981, 8.925, 5.459], [9.985, 7.366, 12.115], [5.49, 0.194, 13.134], [8.751, 1.072, 5.182], [1.034, 6.878, 12.134], [5.96, 8.04, 9.194], [1.209, 3.214, 9.895], [4.21, 8.439, 17.022], [7.033, 9.439, 22.214], [5.12, 10.052, 16.205], [8.783, 6.855, 21.115], [5.28, 1.603, 21.112], [2.304, 5.756, 17.08], [5.281, 6.853, 21.116], [1.616, 7.418, 13.527], [0.498, 3.883, 18.845], [5.275, 8.029, 19.214], [7.238, 8.422, 18.692], [4.022, 3.984, 15.386], [1.78, 0.234, 22.583], [2.324, 3.937, 18.09], [0.036, 5.446, 20.636], [4.219, 5.663, 17.632], [0.032, 9.442, 22.215], [1.781, 6.853, 21.119], [0.028, 10.696, 20.631], [1.62, 1.739, 18.963], [2.061, 7.075, 18.786], [3.529, 10.691, 20.628], [0.032, 4.19, 22.217], [7.032, 2.716, 20.825], [1.779, 3.04, 22.64], [6.426, 10.165, 17.772], [7.884, 7.365, 15.17], [0.997, 0.539, 13.802], [8.784, 7.105, 19.002], [8.783, 8.291, 22.642], [6.234, 5.816, 14.932], [5.281, 0.232, 22.585], [6.969, 1.508, 18.368], [0.032, 7.972, 20.824], [1.368, 4.54, 15.494], [8.972, 5.818, 15.36], [8.779, 0.232, 22.589], [3.413, 2.114, 17.746], [8.783, 1.604, 21.114], [3.532, 9.439, 22.213], [-0.014, 0.489, 18.354], [1.781, 8.293, 22.643], [5.165, 2.046, 18.953], [9.056, 9.524, 18.415], [7.033, 10.689, 20.629], [3.531, 7.966, 20.827], [5.791, 8.567, 14.91], [1.221, 9.356, 18.473], [3.322, 6.722, 15.307], [5.098, 6.729, 16.343], [0.031, 2.724, 20.822], [9.934, 4.198, 15.793], [0.204, 5.539, 17.742], [7.032, 7.966, 20.826], [8.778, 5.482, 22.586], [3.324, 8.823, 18.776], [8.816, 1.62, 19.071], [6.918, 7.403, 17.008], [5.282, 3.04, 22.639], [3.528, 5.439, 20.633], [10.366, 7.874, 17.829], [1.194, 7.453, 16.225], [7.029, 5.44, 20.631], [3.53, 2.717, 20.825], [5.279, 5.481, 22.589], [3.53, 4.188, 22.216], [8.783, 3.04, 22.642], [1.779, 1.605, 21.111], [8.302, 1.725, 12.17], [5.282, 8.291, 22.639], [7.032, 4.188, 22.214], [1.781, 5.483, 22.596], [8.991, 10.295, 15.62], [5.948, 8.968, 13.19], [7.939, 3.132, 13.119], [4.8, 8.559, 10.348], [2.507, 3.337, 14.859], [7.119, 0.501, 15.337], [0.151, 0.288, 16.418], [9.237, 3.302, 14.232], [1.562, 0.347, 15.404], [5.216, 2.434, 11.502], [6.486, 3.009, 14.28], [3.097, 0.814, 12.152], [5.056, 1.628, 16.199], [0.914, 5.257, 11.839], [5.089, 8.161, 11.962], [5.307, 4.458, 14.346], [10.138, 2.967, 17.408], [7.226, 2.193, 10.591]]}, "run_times": ["melt and quench of 2 cells with the learned potential PET-MAD, 64 runs (162 atoms): 2,732 to 5,122 s each on 4 vCPUs (AMD EPYC, Intel Xeon).", "r²SCAN relaxation, 128 runs (162 atoms): 128 to 1,038 s each on 16 vCPUs (AMD EPYC, Intel Xeon).", "HSE06 single point, 4 runs (162 atoms): 562 to 957 s each on 16 vCPUs (AMD EPYC, Intel Xeon)."]}